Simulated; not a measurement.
{"property": "formation energy and charge levels of a defect in a 2D semiconductor or insulator", "host": "monolayer WSe₂ (2H)", "formula": "WSe2", "defect": "an adatom of H", "symbol": "H_ad", "series": ["Adatoms on monolayer WSe₂, with what is put in changing", "Monolayers with H as an adatom, with the host changing", "H_ad in monolayer WSe₂, with the biaxial strain changing"], "method": "Plane-wave PAW DFT in our DFT code, on a free-standing monolayer that repeats only in its plane, with no symmetry and no vibrations. r²SCAN+rVV10 made 91 rough relaxations in a cell of 48 sites at one k-point, from different sites, remade bonds, random moves and net spins, and from the lowest neutral shapes among 120 relaxations in the learned potential PET-MAD and in another. r²SCAN+rVV10 relaxed the lowest few at each charge in the main cell of 108 sites at Γ, and HSE06, which has no dispersion here, relaxed the lowest few of those, and each charge's shape at the next. r²SCAN+rVV10 also tried HSE06's lowest. rev-vdW-DF2 relaxed only r²SCAN+rVV10's lowest, or failing that HSE06's. Each of these three functionals has its own lattice, which is held. Forces were brought under 0.025 eV/Å. The charges from −2 to +2 were tried. The screened hybrid is a single point on HSE06's structure. It is r²SCAN with a share of exact exchange that follows the sheet's calculated screening, from 6% at short range to 100% at long range. Spin–orbit coupling is only in the values that name it, which are single points with any moment along the normal. Each listed charge's lowest state in the main cell was tested by our DFT code's search for lower electronic states. A charged cell is corrected to a lone defect by our own form of the dielectric-slab correction (after Komsa and others, Phys. Rev. X 4, 031044), with r²SCAN+rVV10's static polarisabilities and the far atoms' potentials. The large cell has 243 sites.", "lab_check_and_known_error": "This kind missed its lab check for levels, sites and ionisation energies, and passed it for the type of doping. The levels were measured by tunnelling in Mo and W dichalcogenides on substrates, while these sheets are free, and are themselves uncertain by 0.1 to 0.35 eV. With spin–orbit shifts added, HSE06's one-electron levels missed 21 measured depths by 0.30 eV on average (14% of the gap, against a mark of 10%), mostly by being shallower, and ordered 87% of clearly different pairs rightly. Its charge transition levels missed 12 by 0.29 eV (15%), the screened hybrid's by 0.27 (14%), and both ordered only 55% rightly. HSE06 had the measured type of doping in 24 of 26 cases, and the site, shape or spin in 10 of 14, some of them measured on thicker crystals, and two hosts' ionisation energies missed by 3% on average. Before doubtful measurements were set aside those were 25 of 29, 10 of 15 and, for three hosts, 6%. No formation energy was checked against a measurement. In r²SCAN+rVV10, and mostly in Mo and W dichalcogenides, a cell about twice as large moved formation energies and levels by 0.02 eV on average (under 1% of the mean energy or gap), though a shallow carrier's can move by 0.2. In that functional VASP repeated 49 formation energies to 0.02 eV on average (0.7% of their mean size), and 99 levels to under 0.01 eV (0.3% of the gap). In 59 cases from across this kind, a search with three times the starts found an HSE06 state that was over 0.1 eV lower (4% of a typical gap) at 10 of 195 charges, by up to 0.85 eV, though at none in a Mo or W dichalcogenide.", "definitions": "A defect counts as named while its guests stay near their sites and no other atom leaves its own by most of a bond. Other defects of the same atoms, such as swaps, weren't searched in full. Charge transition levels are thermodynamic, between the lowest shapes and spins found at each charge, and include the weakly screened energy of charging a sheet in vacuum. Of the band gaps, only the screened hybrid's and G₀W₀'s have that energy too, so a level just beyond another method's edge (a negative depth) can be inside a free sheet's gap. The screened hybrid's depths can be a few tenths of an eV too large, as its gap is mostly wider than G₀W₀'s and lacks spin–orbit coupling. A substrate or a dielectric would narrow the gap, and make donors and acceptors shallower. A carrier spreads over the cell if its mean weight on the outer half of the atoms is over 60% of that on all. A charge that is only such a carrier isn't counted, and a method that doesn't hold a charge has no value for its levels. A defect that is positive at mid-gap acts as a donor, and one that is negative as an acceptor, while a neutral one may still be a deep trap. There two charges are given where a level lies within 0.1 eV, and a neutral defect's spread carrier counts as given up. The screening length is 2π times the in-plane polarisability. One-electron levels are Kohn–Sham eigenvalues above that method's valence band, aligned by the far atoms with no charge correction. They're among the ten bands on either side of the last filled one, less those that spread over the cell. Without spin or spin–orbit coupling each holds two electrons. HSE06's solid reservoirs have r²SCAN+rVV10's cells, which are scaled to its own minimum unless they hold layers, chains or molecules. In a limit that is rich in one of the host's elements, the monolayer sets the other's, and no further compound is considered. A method in which the monolayer is unstable against its elements has no such limits. Heights count from the bent sheet, and nearest atoms are in Å from the defect's middle, with z along the normal. Moments are Hirshfeld's. A small v is a vacancy.", "notes": ["In HSE06 and r²SCAN+rVV10 neutral H_ad is metastable, since the same atoms are lower as another defect, which is described at the end. No barrier between them was calculated, and no other neutral value is of that form.", "At the charge +2, r²SCAN+rVV10 didn't hold a further hole at the defect.", "At the charge -2, r²SCAN+rVV10 didn't hold a further electron at the defect."], "host_values": {"lattice_constants_Å": {"HSE06": [3.287], "r²SCAN+rVV10": [3.299], "rev-vdW-DF2": [3.304]}, "bonds_in_HSE06_Å": {"W–Se": [2.52]}, "band_gap_eV": {"HSE06": 2.08, "screened hybrid": 2.58, "r²SCAN+rVV10": 1.7, "rev-vdW-DF2": 1.6, "r²SCAN+rVV10 with spin–orbit coupling": 1.41, "G₀W₀ from r²SCAN, on HSE06's structure": 2.35}, "valence_band_from_the_vacuum_eV": {"HSE06": -5.47, "screened hybrid": -5.77, "r²SCAN+rVV10": -5.34, "rev-vdW-DF2": -5.31, "r²SCAN+rVV10 with spin–orbit coupling": -5.09}, "static_screening_length_in_r²SCAN+rVV10_Å": 44.1, "formation_energy_eV_per_formula_unit": {"HSE06": -1.94, "r²SCAN+rVV10": -1.62, "rev-vdW-DF2": -1.48}}, "formation_energy_when_neutral_eV": {"caution": "Some of these results are doubtful; see the notes after them.", "from H₂ gas": {"HSE06": 2.03, "r²SCAN+rVV10": 1.97, "rev-vdW-DF2": 1.95, "r²SCAN+rVV10 in the large cell": 1.97}, "notes_on_the_results": {"caution": ["At the charge 0 the same atoms were 0.6 eV lower as another defect, in HSE06, which isn't counted."]}}, "energy_released_as_the_free_neutral_atom_joins_the_sheet_eV": {"HSE06": 0.24, "r²SCAN+rVV10": 0.37, "rev-vdW-DF2": 0.48, "r²SCAN+rVV10 in the large cell": 0.37}, "charge_with_the_Fermi_level_at_mid_gap": {"HSE06": "0", "screened hybrid": "0", "r²SCAN+rVV10": "0", "rev-vdW-DF2": "0"}, "charges_stable_within_the_gap": {"HSE06": [1, 0, -1], "screened hybrid": [1, 0, -1]}, "charge_transition_levels": [{"transition": "(+1/0)", "caution": "Some of these results are doubtful; see the notes after them.", "from_the_vacuum_eV": {"HSE06": -4.55, "screened hybrid": -4.62, "r²SCAN+rVV10": -4.62, "rev-vdW-DF2": -4.64, "r²SCAN+rVV10 with spin–orbit coupling": -4.62, "r²SCAN+rVV10 in the large cell": -4.62}, "above_the_valence_band_eV": {"HSE06": 0.92, "screened hybrid": 1.15, "r²SCAN+rVV10": 0.72, "rev-vdW-DF2": 0.67, "r²SCAN+rVV10 with spin–orbit coupling": 0.47, "r²SCAN+rVV10 in the large cell": 0.72}, "below_the_conduction_band_eV": {"HSE06": 1.16, "screened hybrid": 1.43, "r²SCAN+rVV10": 0.98, "rev-vdW-DF2": 0.93, "r²SCAN+rVV10 with spin–orbit coupling": 0.94, "r²SCAN+rVV10 in the large cell": 0.98}, "notes_on_the_results": {"caution": ["At the charge +1 the same atoms were 1.0 eV lower as another defect, in r²SCAN+rVV10's rough search, which isn't counted. At the charge 0 the same atoms were 0.6 eV lower as another defect, in HSE06, which isn't counted."]}}, {"transition": "(0/-1)", "caution": "Some of these results are doubtful; see the notes after them.", "from_the_vacuum_eV": {"HSE06": -3.75, "screened hybrid": -3.79, "r²SCAN+rVV10": -3.83, "rev-vdW-DF2": -4.02, "r²SCAN+rVV10 with spin–orbit coupling": -3.83, "r²SCAN+rVV10 in the large cell": -3.83}, "above_the_valence_band_eV": {"HSE06": 1.72, "screened hybrid": 1.98, "r²SCAN+rVV10": 1.51, "rev-vdW-DF2": 1.29, "r²SCAN+rVV10 with spin–orbit coupling": 1.26, "r²SCAN+rVV10 in the large cell": 1.51}, "below_the_conduction_band_eV": {"HSE06": 0.36, "screened hybrid": 0.6, "r²SCAN+rVV10": 0.19, "rev-vdW-DF2": 0.31, "r²SCAN+rVV10 with spin–orbit coupling": 0.15, "r²SCAN+rVV10 in the large cell": 0.19}, "notes_on_the_results": {"caution": ["At the charge 0 the same atoms were 0.6 eV lower as another defect, in HSE06, which isn't counted."]}}], "agreement_of_the_methods": "HSE06, r²SCAN+rVV10 and rev-vdW-DF2 agree on the sign of the formation energy from the elements, and span 0.08 eV, or 4% of the largest. HSE06, screened hybrid, r²SCAN+rVV10 and rev-vdW-DF2 agree on its charge at mid-gap. From the vacuum, the 4 functionals' (+1/0) levels span 0.09 eV, or 4% of HSE06's gap. From the vacuum, the 4 functionals' (0/-1) levels span 0.27 eV, or 13% of HSE06's gap.", "states": [{"charge": 1, "method": "HSE06", "net_spin_μB": 0, "structure": "One H lies 0.14 Å beyond the sheet's outer plane of atoms, in line with a site of W along the normal, with 1 W at 1.75 Å.", "Bader_charges_e": ["H -0.07"], "one_electron_levels_in_the_gap_eV": {"HSE06": ["1.85: empty, 72% on W, 24% on Se"], "r²SCAN+rVV10 with spin–orbit coupling": ["1.21 (×2): empty"]}, "charge_correction_eV": 0.75, "nearest_atoms": ["H 0.00 0.00 1.84", "W 0.02 0.00 0.09", "Se -1.73 -1.01 1.72", "Se 0.02 2.02 1.72", "Se 1.76 -1.01 1.72", "W -3.29 0.00 0.04", "W -1.64 2.86 0.04", "W -1.64 -2.87 0.04", "W 1.66 -2.86 0.04", "W 1.67 2.86 0.04", "W 3.32 0.00 0.04", "Se -3.29 1.91 1.70", "Se 0.01 -3.82 1.70", "Se 3.32 1.91 1.70"], "next_states_found": [{"higher_by_eV": {"HSE06": 0.07}, "net_spin_μB": 0, "structure": "One H lies 1.33 Å beyond the sheet's outer plane of atoms, in line with a site of Se along the normal, with 1 Se at 1.48 Å."}]}, {"charge": 0, "method": "HSE06", "net_spin_μB": 1, "structure": "One H lies 1.15 Å beyond the sheet's outer plane of atoms, leaning from its nearest atom, with 1 Se at 1.56 Å.", "largest_moments_μB": ["W 0.58", "H 0.13", "Se 0.11"], "Bader_charges_e": ["H -0.08"], "one_electron_levels_in_the_gap_eV": {"HSE06": ["0.41: up, filled, 53% on W, 35% on Se, 12% on H", "1.66: down, empty, 52% on W, 35% on Se, 13% on H"], "r²SCAN+rVV10 with spin–orbit coupling": ["0.25: filled", "1.04: empty"]}, "nearest_atoms": ["H 0.00 0.00 2.84", "Se -1.03 0.60 1.83", "Se 0.54 -2.23 1.69", "Se 2.20 0.64 1.69", "W -1.11 -1.25 0.06", "W 0.53 1.59 0.06", "Se -2.78 -2.21 1.69", "Se 0.52 3.51 1.69", "W 2.18 -1.26 0.03"], "next_states_found": [{"higher_by_eV": {"HSE06": 0.46}, "net_spin_μB": 1, "structure": "One H lies 0.14 Å beyond the sheet's outer plane of atoms, in line with a site of W along the normal, with 1 W at 1.69 Å."}]}, {"charge": -1, "method": "HSE06", "net_spin_μB": 0, "structure": "One H lies 1.19 Å beyond the sheet's outer plane of atoms, leaning from its nearest atom, with 1 Se at 1.63 Å.", "Bader_charges_e": ["H -0.20"], "one_electron_levels_in_the_gap_eV": {"HSE06": ["1.06: filled, 53% on W, 34% on Se, 13% on H"], "r²SCAN+rVV10 with spin–orbit coupling": ["0.79 (×2): filled"]}, "charge_correction_eV": 0.75, "nearest_atoms": ["H 0.00 0.00 2.89", "Se -1.12 0.65 1.90", "Se 2.06 0.71 1.70", "Se 0.41 -2.14 1.70", "W 0.37 1.63 0.08", "W -1.23 -1.14 0.08", "W 2.05 -1.18 0.04", "Se 0.38 3.58 1.68", "Se -2.91 -2.12 1.68"]}], "lowest_neutral_shapes_of_the_search": [{"method": "r²SCAN+rVV10, roughly, in the small cell", "above_the_lowest_eV": 0.0, "net_spin_μB": 1, "structure": "One H lies 1.16 Å beyond the sheet's outer plane of atoms, leaning from its nearest atom, with 1 Se at 1.58 Å."}, {"method": "r²SCAN+rVV10, roughly, in the small cell", "above_the_lowest_eV": 0.36, "net_spin_μB": 1, "structure": "One H lies 1.60 Å from the sheet's middle plane, bridging two atoms, with 1 Se at 1.62 Å and 1 W at 1.86 Å. Of the host's atoms, these have drawn apart: Se–W from 2.53 to 3.13 Å."}, {"method": "r²SCAN+rVV10, roughly, in the small cell", "above_the_lowest_eV": 0.44, "net_spin_μB": 1, "structure": "One H lies 0.12 Å beyond the sheet's outer plane of atoms, in line with a site of W along the normal, with 1 W at 1.69 Å."}], "the_same_neutral_atoms_as_another_defect": {"lower_by_eV": {"HSE06": 0.58, "r²SCAN+rVV10": 0.58}, "method": "HSE06", "net_spin_μB": 1, "structure": "One H lies in the sheet's middle plane, bridging two atoms, with 3 W at 1.85 (×2) and 2.28 Å."}, "run_times": ["r²SCAN+rVV10 single point in our DFT code (48 atoms): 18 s on 4 vCPUs (AMD EPYC).", "r²SCAN+rVV10 rough relaxations of the search, up to eight in turn, in our DFT code, 15 runs (49 atoms): 113 to 7,056 s each on 4 vCPUs (AMD EPYC, Intel Xeon).", "relaxations with a learned potential, and not DFT (49 atoms): 7 s on one shared H100.", "relaxations with the learned potential PET-MAD, and not DFT (49 atoms): 69 s on 16 vCPUs (Intel Xeon).", "r²SCAN+rVV10 single point in our DFT code, 5 runs (108 to 109 atoms): 39 to 106 s each on 16 vCPUs (AMD EPYC).", "r²SCAN+rVV10 relaxation in our DFT code, 12 runs (109 atoms): 51 to 588 s each on 16 vCPUs (AMD EPYC, Intel Xeon).", "HSE06 single point in our DFT code (108 atoms): 17 s on one H200.", "HSE06 relaxation in our DFT code, 7 runs (109 atoms): 157 to 528 s each on 16 vCPUs (AMD EPYC).", "r²SCAN+rVV10 search for a lower electronic state in our DFT code, 5 runs (109 atoms): 233 to 2,162 s each on 16 vCPUs (AMD EPYC, Intel Xeon).", "HSE06 search for a lower electronic state in our DFT code, in which at least one calculation stopped for want of memory, 4 runs (109 atoms): 815 to 1,603 s each on 16 vCPUs (AMD EPYC).", "HSE06 search for a lower electronic state in our DFT code, 2 runs (109 atoms): 1,126 to 1,367 s each on 60 vCPUs (Intel Xeon).", "HSE06 search for a lower electronic state in our DFT code, 2 runs (109 atoms): 62 to 74 s each on one H200.", "HSE06 search for a lower electronic state in our DFT code (109 atoms): 73 s on one H100.", "screened hybrid single point in our DFT code (108 atoms): 36 s on one H200.", "screened hybrid single point with a search for a lower electronic state in our DFT code, 2 runs (109 atoms): 52 to 59 s each on one H200.", "rev-vdW-DF2 single point in our DFT code (108 atoms): 42 s on 16 vCPUs (AMD EPYC).", "rev-vdW-DF2 relaxation with a search for a lower electronic state in our DFT code, 3 runs (109 atoms): 76 to 215 s each on 16 vCPUs (AMD EPYC).", "r²SCAN+rVV10 spin–orbit single point in our DFT code (108 atoms): 15 s on one H200.", "r²SCAN+rVV10 spin–orbit single point with a search for a lower electronic state in our DFT code, 3 runs (109 atoms): 26 to 48 s each on one H200.", "r²SCAN+rVV10 single point in our DFT code (243 atoms): 18 s on one H200.", "r²SCAN+rVV10 relaxation in our DFT code, 3 runs (244 atoms): 18 to 31 s each on one H200.", "screened hybrid single point with a search for a lower electronic state in our DFT code (109 atoms): 127 s on one H100."]}